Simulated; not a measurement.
{"formula": "Zn4P6ON12", "space_group": "I-43m", "property": "point defect", "of": {"defect": "interstitial O"}, "method": {"name": "r²SCAN supercell at one k-point, searched from several starting structures in PBEsol, corrected for its size, and set against HSE06's band edges", "program": "VASP 6.6.1, with our DFT code for the band edges and the permittivity, and pydefect 0.10.1 for the correction", "known_error": "This sort of defect wasn't checked systematically, but donors' levels deeper than 0.1 eV were 0.4 eV from measured ones on average, and anion vacancies' 0.6 eV; formation energies were 0.5 eV off for Schottky and Frenkel pairs, nearly all in halides, and a like calculation of neutral oxygen vacancies was 0.8 eV off."}, "notes": ["The remaining notes are on the crystal's structure and ground state.", "The gap in r²SCAN is typically 20 to 30% too narrow, by our tests."], "caution": "Some of these results are doubtful; see the notes after them.", "values": {"host_band_gap_eV": 4.64, "stable_charges": [0, -1, -2], "transition_levels": [{"charges": "0/-1", "above_valence_band_eV": 2.82, "below_conduction_band_eV": 1.81}, {"charges": "-1/-2", "above_valence_band_eV": 3.12, "below_conduction_band_eV": 1.52}], "formation_energy_with_fermi_level_at_valence_band_top_eV": {"+2": 4.54, "+1": 3.99, "0": 3.84, "-1": 6.66, "-2": 9.78}, "formation_energy_with_fermi_level_in_mid_gap_eV": 3.84, "growth_for_these_energies": {"chemical_potentials_from_elements_at_0_K_eV": {"O": -3.27}, "in_equilibrium_with": ["solid Zn₂PN₃ from the Materials Project", "solid Zn₃(PO₄)₂ from the Materials Project", "solid ZnP₂ from the Materials Project"]}, "unpaired_electrons": {"0": 0, "-1": 1, "-2": 0}, "capture_of_a_carrier": {"charge_before": -1, "captures": "hole", "zero_phonon_line_eV": 2.82, "relaxation_energy_eV": 2.33, "mean_phonon_energy_meV": 16, "huang_rhys_factor": 142.3, "classical_barrier_to_nonradiative_capture_eV": 0.03, "emission_peak_if_radiative_eV": null, "emission_width_at_300_K_eV": null}}, "structure": {"cell": {"a": 8.023}, "sites": [["Zn", "8c", 0.1483, 0.1483, 0.1483], ["P", "12d", 0.25, 0.5, 0], ["O", "2a", 0, 0, 0], ["N", "24g", 0.1374, 0.1374, 0.4015]], "relaxed_in": "r²SCAN", "starting_structure": "a calculated one from the Materials Project"}, "ground_state": {"method": "r²SCAN", "program": "our DFT code", "energy_above_hull_meV_per_atom": 0, "magnetic_order": "none"}, "notes_on_the_results": {"notes": ["Charges from +2 to −2 were calculated, in a supercell of 92 atoms whose images lie 11.3 Å apart. There, at one mean-value k-point, away from Γ, VASP relaxed 16 defect structures with PBEsol, and then, with r²SCAN, the best at each charge that the defect held. A relaxation stops, often at its first step in the second functional, once it is predicted to gain under 4 meV more in the first or 8 meV in the second, and that gain is counted. One that runs out of steps may have up to 50 meV left. The size correction (after Kumagai and Oba) uses a static permittivity of 8.6.", "Aligned by the mean electrostatic potential, HSE06's valence-band top lies 0.68 eV below r²SCAN's, and its conduction-band bottom 0.44 eV above r²SCAN's, whose gap is 3.53 eV with the supercell's settings. Unless it is said below, a deep level stays put while those edges move, so its depth changes by that edge's shift.", "No positive state was found to be stable in the gap (though the crossing (+1/0) lies only 0.15 eV inside the valence band).", "At a charge of −2, it has 3 Zn at 1.98 Å and 1 O at 2.40 Å. At a charge of −1, with one unpaired electron and 67% of the atoms' spin on one O, it has 3 Zn at 2.05 Å and 1 O at 2.15 Å. At a charge of 0, it has 1 O at 1.47 Å, and one O atom has moved 0.7 Å away from it.", "At a charge of +2 it or the atoms near it can rearrange, but the best such structure that was found misses being stable by 0.70 eV where it comes nearest: it has 1 O at 1.44 Å.", "By these energies the crystal can't form from N₂ and O₂ at 1000 K and 1 bar (−1.03 eV for N and −1.10 eV for O), so the growth that needs the least of those gases is taken, whether or not it is the best. From its element at 0 K, whatever else that would form, it costs 3.27 eV less.", "At a charge of −1 the defect can capture a hole from the valence-band top, which frees 2.82 eV. The atoms then move, by 8.2 amu^½ Å in mass-weighted distance, and give 2.33 eV to phonons, so the emission peaks at 0.50 eV. Of that relaxation, 0.20 eV is the correction for the cell's size, mostly for the ions' polarisation beyond it. The motion and its forces are only those within the cell. By the forces that set off that motion, the phonons' mean energy is 16 meV, and so the Huang–Rhys factor is 142. That makes the band 0.46 eV wide at half its height in the cold, and 0.83 eV at 300 K. The two states' parabolas cross 0.03 eV up, which is the classical barrier to capture without light. Any error in HSE06's gap passes into these energies. Stiff modes rule the phonons' mean energy, so the Huang–Rhys factor is a lower bound. By these energies so much of what the capture frees goes to phonons that it would hardly give light, so its peak and width are only for information. The hole is taken from its band's edge, though by this method it first traps itself in this crystal, by perhaps 0.27 eV, which would lower the zero-phonon line by as much. In our tests in GaN, this method's emission peaks were 0.15 to 0.9 eV too low.", "At a charge of +1, where it isn't stable, the last carriers may be the band's own, which only so small a cell holds near the defect. Each charge's spin was chosen at a k-point that splits degenerate levels, and in PBEsol unless another came close there, so a higher one may be the true one. Only its likeliest places were calculated, so a lower one may have been missed. Only the nearest neighbours are listed, so longer bonds may be left out. HSE06 often makes so wide a gap too narrow, by a few tenths of an eV or, in the widest, by over 2 eV, so levels may lie further from one edge or both than is given, and one just inside the true gap may be missed. The edges' error also passes into the formation energies of charged states, and of those with a shallow or localised carrier."]}, "run_times": {"this_property": ["Our DFT code, r²SCAN single point (23 atoms, 32 k-points): 6 s on 4 vCPUs (Intel Xeon 6975P-C).", "Our DFT code, HSE06 single point with band energies (23 atoms, 3×3×3 k-mesh, bands at 4 k-points): 37 s on 16 vCPUs (AMD EPYC).", "Our DFT code, r²SCAN single point with band energies (23 atoms, 5×5×5 k-mesh, bands at 4 k-points): 12 s on 4 vCPUs (Intel Xeon 6975P-C).", "Our DFT code, r²SCAN DFPT Γ-point phonons, permittivity and Born charges with their ground state (23 atoms, 32 k-points, further k-points of its own for the field's response): 49 s on 16 vCPUs (AMD EPYC).", "pydefect, finite-size charge corrections, 16 runs: 2 to 3 s each on 4 vCPUs, summing to 33 s.", "Its runs, timed or not, include those on the perfect crystal, and any on an element, but not those behind its hull of competing phases."]}}